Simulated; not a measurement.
{"formula": "NbS2Cl2", "space_group": "C2/m", "property": "relaxed structure and ground state", "method": {"name": "LDA", "program": "dft", "in_general": "The crystal is relaxed with density functional theory in a plane-wave PAW code, using LDA, the local density approximation, with spin. DFT starts from a learned potential's guess (PET-MAD or PET-OMat) where that lies near the starting structure, and from the starting structure too where the guess goes far. A few collinear magnetic orders are tried wherever a moment survives, and the relaxation keeps the starting symmetry unless such an order lowers it. All this is at 0 K, for perfectly ordered crystals, without zero-point energy, spin–orbit coupling, a Hubbard U or long-range dispersion forces.", "caveats": ["Its PAW files were made for PBE, and in tests two programs' LDA formation energies typically differed by 0.01 eV per atom, and by 0.02 in oxides."]}, "structure": {"cell": {"a": 6.093, "b": 10.973, "c": 6.425, "beta": 109.1}, "sites": [["Nb", "4g", 0, 0.13, 0], ["S", "4i", 0.1424, 0, 0.331], ["S", "4i", 0.3469, 0, 0.1408], ["Cl", "8j", 0.2304, 0.208, 0.766]], "relaxed_in": "LDA", "starting_structure": "a measured one from the Crystallography Open Database", "before_relaxation": {"space_group": "C2/m", "cell": {"a": 6.278, "b": 11.091, "c": 6.693, "beta": 111.06}, "sites": [["Nb", "4g", 0, 0.1295, 0], ["S", "4i", 0.1468, 0, 0.3242], ["S", "4i", 0.3441, 0, 0.1477], ["Cl", "8j", 0.2214, 0.2077, 0.7653]]}}, "values": {"volume_Å3_per_atom": 20.3, "density_g_per_cm3": 3.73, "formation_energy_eV_per_atom": -1.233, "band_gap_eV": 1.21, "least_direct_gap_eV": 1.24, "magnetic_order": "none"}, "measured": ["Measured at an unlisted temperature: a = 6.278 Å, b = 11.091 Å, c = 6.693 Å and β = 111.06° (Rijnsdorp et al., Journal of Solid State Chemistry 30, 365, 1979; COD 1522781). The relaxed volume is 6.7% smaller. In the measured cell, the relaxed fractional coordinates put every atom within 0.07 Å of its measured place."], "notes_on_the_results": {"notes": ["Relaxed NbS₂Cl₂: space group C2/m, 10 atoms in the primitive cell, 20.30 Å³ per atom, 3.73 g/cm³", "Neighbours: Nb has 4 S (2 at 2.46 and 2 at 2.47 Å), 4 Cl (2 at 2.52 and 2 at 2.55 Å) and 1 Nb at 2.85 Å. S1 has 1 S at 2.01 Å and 2 Nb at 2.47 Å. S2 has 1 S at 2.01 Å and 2 Nb at 2.46 Å. Cl has 2 Nb at 2.52 and 2.55 Å (105° apart).", "The strongest bonds, judged by their lengths, form layers, and the shortest contact between those is S–S at 3.19 Å.", "Formation energy: −1.233 eV per atom, from bcc Nb (space group Im-3m), orthorhombic S₈ (space group Fddd) and Cl₂ molecules.", "Magnetism: no moments. No lower state came from starting with parallel or opposed spins.", "Band gap (LDA): 1.21 eV, indirect, from the zone-boundary point k = (0, 1, 0.5) to a point near k = (0.24, 0.5, 0.29). The least direct gap is 1.24 eV, at a point near k = (0.17, 1, 0.33). Here k is in the reciprocal axes of the conventional cell."]}, "run_times": {"this_calculation": ["LDA single point, 3 runs (10 atoms): from 3 s (40 k-points, light settings) to 8 s (45 k-points, spin-polarised) on 4 vCPUs (AMD EPYC), summing to 16 s.", "LDA relaxation, 2 runs (10 atoms): 6 s (60 k-points, 2 steps) and 13 s (45 k-points, 9 steps) on 4 vCPUs (AMD EPYC).", "LDA relaxation (10 atoms, 192 k-points, 2 steps): 6 s on 16 vCPUs (AMD EPYC).", "LDA single point with band energies, 4 runs (10 atoms, 60 k-points): from 7 s (bands at 49 k-points) to 25 s (bands at 119 k-points) on 4 vCPUs (AMD EPYC), summing to 56 s.", "Together these used 7.7 vCPU-minutes."]}}